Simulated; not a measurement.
{"property": "adsorption energy", "adsorbate": "EtOH", "adsorbate_name": "ethanol", "adsorbate_formula": "C2H6O", "surface": "bare wurtzite ZnO(10-10)", "series": ["Adsorption of water and the alcohols, ROH, on bare wurtzite ZnO(10-10), changing the group R", "Adsorption of ethyl compounds, EtX, on bare wurtzite ZnO(10-10), changing the head group X", "Adsorption of EtOH on the bare nonpolar faces of hexagonal semiconductors, changing the compound", "Adsorption of EtOH on bare oxides, changing the oxide", "Adsorption of EtOH on wurtzite ZnO(10-10), changing how the surface is ended"], "definition": "The energy of the slab with one adsorbate, less those of the relaxed clean slab and the free adsorbate, so that a negative one means binding. It has no zero-point, thermal or spin–orbit term.", "method": "Plane-wave PAW DFT, with a dipole correction and Gaussian smearing of 0.01 eV, extrapolated to none. r²SCAN+rVV10 relaxed the slabs at a cutoff of 570 eV with the Γ point. rev-vdW-DF2, RPBE-D3, HSE06-D3 and ωB97M-V are self-consistent single points on those structures, at 510 eV (570 for ωB97M-V). D3 is the dftd3 library's, with zero damping for RPBE and Becke–Johnson damping for HSE06. The free adsorbate is in a box, at Γ, relaxed from a conformer that the learned potential OrbMol chose. The DFT code's cutoffs are the middle of a smooth edge, and its single points have its search for lower electronic states. The slab's runs have no spin, and that with the adsorbate was tested for a magnetic state.", "slab": "The slab was cut from the bulk crystal, with 4 bilayers, of which the lowest 2 are held. Its back is bare and relaxed. Its cell has 64 Zn and 64 O, and one adsorbate on one side, which is 0.75 per nm².", "search": "The learned potential PET-MAD with D3 proposed poses from 80 starts and 48 further moves. DFT took a few steps in 9 trials, and went on to relax 3. The search was for the whole molecule, and didn't look for its reactions, whose products may lie much lower. Starts were put in contact, so a barrier may lie between the gas and a structure here.", "known_errors": "Against 25 measured energies of small molecules on bare MgO, TiO₂ and ZnO, r²SCAN+rVV10 passed our check. It missed them by 0.12 eV on average (20% of their mean), always binding too strongly, and changes between like cases by 0.08 eV (23%). The other methods' errors in the energies were 9% in rev-vdW-DF2, 17% in RPBE-D3, 24% in HSE06-D3 and 19% in ωB97M-V. In 76 adsorptions of molecules on silicon and, less often, its oxide and nitride, mostly weak ones, the mean differences from our values corrected to CCSD(T) were 8% (0.05 eV) for r²SCAN+rVV10, 10% for rev-vdW-DF2, 12% for ωB97M-V, 15% for RPBE-D3 and 17% for HSE06-D3. In 70 random cases, two searches that were at least as thorough as this one differed by over 0.05 eV in five (by up to 1.2 eV, or about 50%), and in a sixth only one of them found a minimum with the molecule whole. So a lower structure is missed in a few per cent or more. In 25 cases, 1.3 to 2 times the area moved the energy by 0.02 eV on average (1%), and 0.19 at most. In 27 cases on nine crystalline faces, a slab half as thick again moved it by 0.01 eV on average (1%) and 0.08 at most, but on rutile TiO₂(110) the thickness moved it by up to 0.3 eV (12%).", "adsorption_energy_eV": {"r²SCAN+rVV10": -1.57, "rev-vdW-DF2": -1.37, "RPBE-D3": -1.46, "HSE06-D3": -1.49, "ωB97M-V": -1.53}, "agreement": "The 5 functionals agree on the sign. They span 0.20 eV, or 13% of r²SCAN+rVV10's value.", "log10_of_the_desorption_rate_per_s": {"about": "Only an estimate, which takes the binding energy for the barrier. Its prefactor of 1e16 per second is assumed, and could be off by two or three powers of ten. Each 0.1 eV of error in the energy is about another, and r²SCAN+rVV10 mostly binds too strongly, so the true rate is probably higher, and may lie outside the range. A reaction may come first.", "150 °C": {"r²SCAN+rVV10": -3, "range_over_the_functionals": [-3, 0]}, "300 °C": {"r²SCAN+rVV10": 2, "range_over_the_functionals": [2, 4]}}, "in_r²SCAN+rVV10": {"geometry": {"about": "A bond here is a distance within 0.4 Å of the sum of two covalent radii, or 0.3 Å with H.", "binding": "Its O is bonded to 1 Zn of the surface. It donates 1 hydrogen bond.", "bonds_to_the_surface": {"adsorbate O (which had bonds to 1 C and 1 H) to surface Zn (which had bonds to 3 O)": {"ang": [2.02], "bond_index_ICOBI": [0.2]}}, "hydrogen_bonds_ang": [{"adsorbate O–H···O": 1.54}], "height_of_its_lowest_O_over_the_outermost_O_ang": 1.55, "its_most_changed_bonds_free_and_adsorbed_ang": {"O–H": [[0.96, 1.022]], "C–O": [[1.426, 1.436]]}, "angles_free_and_adsorbed_deg": {"at its bonded O": [[108.3], [111.4]]}, "largest_move_in_the_slab_but_for_H_ang": {"Zn": 0.35}, "shortest_distance_to_its_periodic_images_ang": 8.26}, "parts_of_the_energy_eV": {"straining_the_slab": 0.27, "straining_the_adsorbate": 0.14, "joining_the_two_in_those_shapes": -1.98}, "rVV10's_term_within_the_whole_eV": -0.26, "bader_charges_e": {"net_on_the_adsorbate's_atoms": 0.03, "at_its_closest_bonds_before_and_after": {"adsorbate O (which had bonds to 1 C and 1 H)": [-1.11, -1.2], "surface Zn (which had bonds to 3 O)": [1.25, 1.3]}}, "dipole_of_the_free_adsorbate_debye": 1.54, "shift_of_the_vacuum_level_on_adsorption_eV": -0.53, "other_relaxed_structures": [{"binding": "Its O is bonded to 1 Zn of the surface. It donates 1 hydrogen bond.", "closest_bonds": ["adsorbate O (which had bonds to 1 C and 1 H) to surface Zn (which had bonds to 3 O), 2.02 Å"], "energy_from_the_same_zero_eV": -1.54}], "structure": {"about": "In Å, from the slab's nearest atom, with z along the outward normal.", "cell_ang": [[12.903, 0.0, 0.0], [0.0, 10.392, 0.0], [0.0, 0.0, 30.0]], "adsorbate": ["C -2.22 2.46 2.35", "C -0.79 2.08 2.69", "O 0.06 2.01 1.54", "H -2.67 1.72 1.67", "H -2.24 3.47 1.91", "H -2.83 2.50 3.25", "H -0.34 2.81 3.36", "H -0.76 1.10 3.18", "H 0.01 1.09 1.09"], "nearest_atoms_of_the_slab": ["O 0.00 0.00 0.00", "Zn 0.01 3.28 -0.03", "Zn -3.19 3.36 -0.37", "O -3.20 -0.02 -0.02", "Zn 1.64 0.61 -0.89", "Zn -1.62 0.62 -0.91", "O -3.21 5.18 -0.03", "O 1.60 2.56 -0.98", "O -1.58 2.57 -1.00", "Zn 0.01 -1.83 -0.36", "O 0.00 5.15 0.00", "Zn -4.82 0.59 -0.83", "O -4.82 2.55 -0.98", "O 3.22 -0.03 -0.03", "Zn -1.58 5.76 -0.84"]}}, "orbital_levels_from_the_vacuum_eV": {"about": "A thin slab's edges differ from a thick crystal's, and may be those of either face. An empty level within 1.2 eV of the vacuum is left out.", "r²SCAN+rVV10": {"clean_slab_over_the_whole_zone": {"highest_filled": -5.9, "lowest_empty": -4.64}, "free_adsorbate": {"highest_filled": -6.51}, "with_the_adsorbate_on_the_mesh": {"highest_filled": -5.38, "lowest_empty": -4.09, "shares_of_those_on_the_adsorbate": [0.0, 0.01]}}, "HSE06": {"clean_slab_over_the_whole_zone": {"highest_filled": -6.7, "lowest_empty": -4.16}, "free_adsorbate": {"highest_filled": -7.46}, "with_the_adsorbate_on_the_mesh": {"highest_filled": -6.21, "lowest_empty": -3.64, "shares_of_those_on_the_adsorbate": [0.0, 0.01]}}}, "runs_below": "They are those on the slab with its adsorbate, and any that ran out of memory. The references' had like inputs, and are left out with their warnings. The first steps were stopped after six on purpose, which the DFT code can call a failure.", "run_times": ["search for poses with the learned potential PET-MAD-S 1.6.0 and D3 (137 atoms): 1,152 s on 16 vCPUs (AMD EPYC).", "r²SCAN+rVV10 first steps from several poses in the DFT code, 3 runs (137 atoms): 73 to 343 s each on 8 vCPUs (AMD EPYC).", "r²SCAN+rVV10 relaxation, 2 runs (137 atoms): 33 to 93 s each on 8 vCPUs (AMD EPYC).", "r²SCAN+rVV10 single point (137 atoms): 225 s on 8 vCPUs (AMD EPYC).", "run in the DFT code that needed more memory: 89 s on 8 vCPUs (AMD EPYC).", "r²SCAN+rVV10 single point (137 atoms): 67 s on 16 vCPUs (AMD EPYC).", "rev-vdW-DF2 and RPBE single points (137 atoms): 52 s on 8 vCPUs (AMD EPYC).", "HSE06 single point (137 atoms): 17 s on one H200.", "ωB97M-V single point (137 atoms): 21 s on one H200."]}